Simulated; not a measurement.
{"formula": "Mg2HgSe3", "space_group": "Cc", "property": "point defect", "of": {"defect": "F on Se's site", "site": ["Se", "4a", 0.3707, 0.0876, 0.116]}, "method": {"name": "r²SCAN+rVV10 supercell at one k-point, searched from several starting structures in PBEsol, corrected for its size, and set against HSE06's band edges", "program": "VASP 6.6.1, with our DFT code for the band edges and the permittivity, and pydefect 0.10.1 for the correction"}, "notes": ["Charges from +1 to −1 were calculated, in a supercell of 48 atoms whose images lie 11.2 Å apart. There, at one mean-value k-point, away from Γ, VASP relaxed 14 defect structures with PBEsol, and then, with r²SCAN+rVV10, the best at each charge that the defect held. A relaxation stops, often at its first step in the second functional, once it is predicted to gain under 4 meV more in the first or 8 meV in the second, and that gain is counted. One that runs out of steps may have up to 50 meV left. The size correction (after Kumagai and Oba) uses a static permittivity of 9.6 to 10.8 by axis. Of three sites it is on the one that is lowest at a charge of +1, by 0.41 and 0.44 eV in PBEsol. Its other charges were started only there, and on another site its levels may differ.", "Only the nearest neighbours are listed, so longer bonds may be left out.", "The remaining notes are on the crystal's structure and ground state.", "The gap in r²SCAN+rVV10 is typically 20 to 30% too narrow, by our tests."], "caution": "Some of these results are doubtful; see the notes after them.", "structure": {"cell": {"a": 7.337, "b": 12.709, "c": 7.361, "beta": 109.6}, "sites": [["Mg", "4a", 0, 0.0821, 0], ["Mg", "4a", 0.0043, 0.2491, 0.5003], ["Hg", "4a", 0.0036, 0.4137, -0.0001], ["Se", "4a", 0.3707, 0.0876, 0.116], ["Se", "4a", 0.3745, 0.2571, 0.6309], ["Se", "4a", 0.3896, 0.4161, 0.1309]], "relaxed_in": "r²SCAN+rVV10", "starting_structure": "a calculated one from the Alexandria database"}, "values": {"host_band_gap_eV": 2.2, "stable_charges": [1, -1], "transition_levels": [{"charges": "+1/-1", "above_valence_band_eV": 1.53, "below_conduction_band_eV": 0.67}], "formation_energy_with_fermi_level_at_valence_band_top_eV": {"+1": -0.12, "-1": 2.95}, "formation_energy_with_fermi_level_in_mid_gap_eV": 0.98, "growth_for_these_energies": {"favours_the_defect": "most", "chemical_potentials_from_elements_at_0_K_eV": {"F": -4.59, "Se": -0.51}, "in_equilibrium_with": ["the phases into which the crystal would decompose, in its place", "elemental Hg", "solid HgSe from the Materials Project", "solid MgSe from the Materials Project", "solid MgF₂ from the Materials Project"]}}, "ground_state": {"method": "r²SCAN+rVV10", "program": "our DFT code", "energy_above_hull_meV_per_atom": 33, "magnetic_order": "none"}, "notes_on_the_results": {"notes": ["Aligned by the mean electrostatic potential, HSE06's valence-band top lies 0.30 eV below r²SCAN+rVV10's, and its conduction-band bottom 0.18 eV above r²SCAN+rVV10's, whose gap is 1.72 eV with the supercell's settings. These values leave out spin–orbit coupling, which narrows the ground state's gap by 0.10 eV. Unless it is said below, a deep level stays put while those edges move, so its depth changes by that edge's shift.", "The level (+1/−1) takes more than one electron at once (negative U), and there the charge 0 lies 0.20 eV higher with its electron self-trapped (and its self-interaction taken out).", "At a charge of +1, it has 2 Mg at 1.91 Å, where Se had 2 Mg at 2.56 Å and 2 Hg at 2.67 Å (of which 2 Hg are now 3.85 to 3.92 Å away), and lies 0.8 Å off the site, and 2 Hg atoms have moved 0.6 to 0.7 Å away from the defect's site. At a charge of −1, it has 2 Mg at 1.89 Å, where Se had 2 Mg at 2.56 Å and 2 Hg at 2.67 Å (of which 2 Hg are now 3.19 Å away), and lies 1.3 Å off the site, and 2 Hg atoms have moved 0.7 to 0.8 Å towards the defect's site.", "These energies put the crystal 33 meV per atom above its competing phases of other formulas, so it is taken as level with them, which narrows the chemical potentials' range or fixes them.", "The following capture's numbers are only for information, and aren't settled, since one of its two states is never stable. At a charge of 0 the defect can capture a hole from the valence-band top, which frees 1.73 eV. The atoms then move, by 14.1 amu^½ Å in mass-weighted distance, and give 1.00 eV to phonons, so the emission peaks at 0.73 eV. Of that relaxation, 0.14 eV is the correction for the cell's size, mostly for the ions' polarisation beyond it. The motion and its forces are only those within the cell. By the forces that set off that motion, the phonons' mean energy is 16 meV, and so the Huang–Rhys factor is 63. That makes the band 0.30 eV wide at half its height in the cold, and 0.54 eV at 300 K. The two states' parabolas cross 0.13 eV up, which is the classical barrier to capture without light. Any error in HSE06's gap passes into these energies. This capture is at the level (+1/0), 1.73 eV above the valence-band top and 0.47 eV below the conduction-band bottom. That isn't among the levels above, since the state at a charge of 0 misses being stable by 0.20 eV where it comes nearest. In that state the electron traps itself. 41% of its orbital is on one Hg, with 42% in all on three Se nearby. The Hg's 3 bonds to Se, of 2.58 to 2.62 Å, lengthen by between 0.20 and 0.25 Å. The Hg moves 0.98 Å relative to those neighbours.", "With the Fermi level at the valence-band top, the formation energy is 1.62 eV at a charge of 0. By these runs that charge is never stable.", "F₂ is taken as no richer than at 1000 K and 1 bar, and all else is at 0 K. With the Fermi level less than 0.12 eV above the valence-band top its energy is below zero, so it would form until it had pushed the Fermi level back."], "on_the_method": {"known_error": "Twenty donors' levels were 0.15 eV from measured ones on average, but the seven deeper than 0.1 eV were 0.4 off and the worst 1.4; formation energies were 0.5 eV off for Schottky and Frenkel pairs, nearly all in halides, and a like calculation of neutral oxygen vacancies was 0.8 eV off."}}, "run_times": {"this_property": ["Our DFT code, r²SCAN single point, 2 runs (12 atoms): 9 s (3×3×3 k-mesh) and 46 s (5×5×5 k-mesh) on 4 vCPUs.", "Our DFT code, r²SCAN single point with band energies, 2 runs (12 atoms, 3×3×3 k-mesh): 12 s (bands at 13 k-points) and 52 s (bands at 78 k-points) on 4 vCPUs.", "Our DFT code, HSE06 single point with band energies (12 atoms, 3×3×3 k-mesh, bands at 2 k-points): 83 s on 16 vCPUs (AMD EPYC).", "Our DFT code, r²SCAN single point with band energies (12 atoms, 4×4×4 k-mesh, bands at 4 k-points): 14 s on 4 vCPUs (AMD EPYC 9R45).", "Our DFT code, r²SCAN DFPT Γ-point phonons, permittivity and Born charges with their ground state (12 atoms, 60 k-points, further k-points of its own for the field's response): 4.9 min on 4 vCPUs (AMD EPYC 9R45).", "pydefect, finite-size charge corrections, 19 runs: 2 s each on 4 vCPUs, summing to 38 s.", "Its runs, timed or not, include those on the perfect crystal, and any on an element, but not those behind its hull of competing phases."]}}